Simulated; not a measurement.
{"formula": "C", "space_group": "Fd-3m", "property": "point defect", "of": {"defect": "interstitial Co"}, "method": {"name": "HSE06 supercell at one k-point, with the atoms relaxed from where r²SCAN left them after a search in PBEsol, and corrected for its size, with r²SCAN's changes of energy in a larger supercell of 280 atoms", "program": "VASP 6.6.1, with our DFT code for the band gap and the permittivities, and pydefect 0.10.1 for the correction", "known_error": "Twelve levels of V to Ni in five semiconductors, none an oxide or halide, lay 0.2 eV too near the valence band on average and up to 0.75; those tests had no larger supercell and no relaxation in the hybrid. This method failed a later check on impurities of many sorts, though it would have passed without the cases in Ge. It missed 11 of 52 measured levels, and we allowed at most a fifth. With each missed one put at a band edge, it was off by 17% of the gap on average, and a guess of mid-gap by 24%. That leaves out 54 more, which it hadn't settled or hadn't been run for. Of the 33 in hosts other than Ge it missed 2, and was off by 9%, against that guess's 24%."}, "notes": ["The remaining notes are on the crystal's structure and ground state.", "A real form can lie above another if it is made at high pressure or temperature. DFT can also misrank two forms, as r²SCAN puts rutile above anatase, and hcp Co above bcc.", "The gap in r²SCAN is typically 20 to 30% too narrow, by our tests."], "caution": "Some of these results are doubtful; see the notes after them.", "structure": {"origin_choice": 2, "cell": {"a": 3.56}, "sites": [["C", "8a", 0.125, 0.125, 0.125]], "relaxed_in": "r²SCAN", "starting_structure": "a measured one from the Crystallography Open Database"}, "values": {"stable_charges": null, "transition_levels": null}, "ground_state": {"method": "r²SCAN", "program": "our DFT code", "energy_above_hull_meV_per_atom": 113, "magnetic_order": "none"}, "notes_on_the_results": {"notes": ["Charges from +3 to −1 were calculated, in a supercell of 128 atoms whose images lie 10.1 Å apart. There, at one mean-value k-point, away from Γ, VASP relaxed 13 defect structures with PBEsol, and then, with r²SCAN, the best at each charge that the defect held. A relaxation stops, often at its first step in the second functional, once it is predicted to gain under 4 meV more in the first or 8 meV in the second, and that gain is counted. One that runs out of steps may have up to 50 meV left. The size correction (after Kumagai and Oba) uses a static permittivity of 5.8.", "VASP then relaxed the perfect cell and five of the defect's structures in HSE06, on the same lattice. The perfect cell's atoms hardly moved. The valence-band top is the perfect cell's highest level, moved by r²SCAN's step from its k-point to the true top, and the gap of 5.3 eV is HSE06's by our DFT code.", "With r²SCAN, VASP also relaxed the states that are stable or nearly so in a larger supercell, of 280 atoms whose images lie 12.8 Å apart, and corrected them likewise. That changed their energies by +0.02 eV at +2, −0.16 eV at +1, −0.18 eV at 0 and −0.94 eV at −1. HSE06 wasn't run in that cell, and its energies at those charges are given the same changes. A still larger cell might move a level by up to as much again, either way.", "Its levels in HSE06 aren't settled, since not every run finished soundly.", "Counting from the valence-band top, the study from r²SCAN's energies, in the same gap, has (+2/+1) at 0.02 eV; (+1/0) at 2.17 eV; (0/−1) at 2.68 eV.", "These further numbers aren't settled. By HSE06's own states, at +3, +1 and 0, (+1/0) lies 2.34 eV above the valence-band top.", "Only its likeliest places were calculated, so a lower one may have been missed. At a charge of −1 the larger supercell changed the energy by far more than is usual, so the two cells may have relaxed to different structures, and the energies and levels there are less sure.", "This defect has settled charges or levels only in r²SCAN, so no other functional confirms them. The defect wasn't calculated in DD-RSH-CAM.", "Across a series of dopants between the atoms in this crystal, r²SCAN, HSE06 and DD-RSH-CAM mostly agree on the trend of the levels that all three give as values. Among 16 dopants, 144 pairs of those levels have the same charges and lie at least 5% of the gap apart in some functional, and all three put 138 of these pairs in the same order. That leaves out any level that one of them doesn't settle, on which they may agree less. On whether a dopant can turn positive, negative, both or neither anywhere in the gap, they agree for 16 of the 16 whose stable charges all three give.", "The remaining notes are on the crystal's structure and ground state.", "Another structure of this formula, a measured one (COD 1200018) in space group R-3m, whose strongest bonds, judged by their lengths, form layers, lies 113 meV per atom below the crystal."]}, "run_times": {"this_property": ["Our DFT code, r²SCAN single point (2 atoms, 9×9×9 k-mesh): 3 s on 4 vCPUs (AMD EPYC).", "Our DFT code, HSE06 single point with band energies (2 atoms, 432 k-points, bands at 2 k-points): 3 s on 16 vCPUs (Intel Xeon).", "Our DFT code, r²SCAN single point with band energies (2 atoms, 12×12×12 k-mesh, bands at 4 k-points): 2 s on 4 vCPUs (AMD EPYC).", "Our DFT code, r²SCAN DFPT Γ-point phonons, permittivity and Born charges with their ground state (2 atoms, 9×9×9 k-mesh, further k-points of its own for the field's response): 4 s on 4 vCPUs (AMD EPYC).", "pydefect, finite-size charge corrections, 20 runs: 2 to 3 s each on 4 vCPUs, summing to 47 s.", "Its runs, timed or not, include those on the perfect crystal, and the semilocal search for the defect's structures."]}}